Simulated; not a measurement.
{"formula": "Cs2CdMnCl6", "space_group": "Fm-3m", "property": "band gap", "method": {"name": "HSE06, without phonons or spin–orbit coupling", "program": "dft", "known_error": "We have no test on such magnets, and in our tests on 44 magnetic insulators of 3d metals HSE06 missed the measured gap by 0.7 eV on average."}, "notes": ["Whether the gap is direct is judged in the zone of the magnetic cell, which is twice as large as the crystal's primitive cell and folds its bands.", "Excitations within a partly filled d shell can absorb light far below this gap.", "The remaining notes are on the crystal's structure and ground state.", "r²SCAN+U+rVV10 can choose the wrong magnetic order, or give one to a crystal that really has none."], "structure": {"cell": {"a": 10.301}, "sites": [["Cs", "8c", 0.25, 0.25, 0.25], ["Cd", "4a", 0, 0, 0], ["Mn", "4b", 0.5, 0.5, 0.5], ["Cl", "24e", 0.2542, 0, 0]], "relaxed_in": "r²SCAN+U+rVV10 (U = 1.7 eV on Mn)", "starting_structure": "a calculated one from the Alexandria database"}, "values": {"band_gap_eV": 3.33, "gap_type": "direct", "least_direct_gap_eV": 3.33, "sizes_of_the_largest_moments_within_atomic_spheres_μB": {"Mn": 4.49}}, "ground_state": {"method": "r²SCAN+U+rVV10", "program": "dft", "energy_above_hull_meV_per_atom": 2, "band_gap_eV": 2.64, "magnetic_order": "antiferromagnetic"}, "run_times": {"this_property": ["HSE06 single point with band energies (20 atoms, 18 k-points, bands at 2 k-points, spin-polarised): 78 s on 16 vCPUs (Intel Xeon)."]}}